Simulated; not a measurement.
{"formula": "Cs4AcPa3O12", "space_group": "Im-3m", "property": "relaxed structure and formation energy", "method": {"name": "r²SCAN", "program": "dft", "known_error": "On compounds of Pa to Cm in our tests, with or without rVV10, it missed over 50 measured formation enthalpies by 0.07 to 0.08 eV per atom and 147 volumes by 2.2% on average."}, "notes": ["A learned potential took the relaxation's first steps, and DFT finished it. No distortion of lower symmetry was looked for, except any that an order of spins or orbitals brings, so the crystal may be unstable against one.", "The values with spin–orbit coupling rest on a further run, with no atom moved and the spins started along c. All the others leave it out. With Pa to Cm we haven't tested the coupling's effect on the formation energy against measurement, and it can differ much between functionals and between programs.", "The hull is built from a list of measured and predicted phases of these elements, in the same method. Most of those were relaxed by a learned potential and then loosely by DFT, which in a few left the potential's cell as it was.", "In our tests the cohesive energies of Th to Cm missed by up to 1 eV per atom.", "The states at the Fermi level are averaged over about 0.1 eV.", "A label such as O1 counts that element's sites, in the structure's order.", "The formation energy is relative to bcc Cs, fcc Ac, tetragonal Pa and O₂ molecules.", "Our list of phases has no other structure of this formula, so none was compared.", "Few compounds of Pa have been made, so a missing competing phase is likelier than usual.", "Actinium and protactinium have no stable isotopes, so this crystal is radioactive.", "Without a U, r²SCAN can turn an insulating oxide or halide with moments into a metal.", "r²SCAN can give a metal moments that are too large, or that the real one lacks, and can choose the wrong order."], "caution": "Some of these results are doubtful; see the notes after them.", "structure": {"cell": {"a": 9.04}, "sites": [["Cs", "8c", 0.25, 0.25, 0.25], ["Ac", "2a", 0, 0, 0], ["Pa", "6b", 0, 0.5, 0.5], ["O", "12d", 0.25, 0, 0.5], ["O", "12e", 0.273, 0, 0]], "relaxed_in": "r²SCAN", "before_relaxation": {"source": "a calculated one from the Alexandria database", "space_group": "Im-3m", "cell": {"a": 9.109}, "sites": [["Cs", "8c", 0.25, 0.25, 0.25], ["Ac", "2a", 0, 0, 0], ["Pa", "6b", 0, 0.5, 0.5], ["O", "12d", 0.25, 0, 0.5], ["O", "12e", 0.2731, 0, 0]]}}, "values": {"formation_energy_eV_per_atom": -2.998, "energy_above_hull_meV_per_atom": 66, "cohesive_energy_eV_per_atom": 5.97, "band_gap_eV": 0.0, "states_at_fermi_level_per_eV_per_atom": 0.44, "unenhanced_sommerfeld_coefficient_mJ_per_K2_per_mol_of_atoms": 1.05, "density_g_per_cm3": 7.39, "volume_Å3_per_atom": 18.47, "magnetic_order": "ferromagnetic", "kind_of_order_is_decided_in_this_method": false, "net_moment_μB_per_formula_unit": 1.43, "formation_energy_with_spin_orbit_eV_per_atom": -3.041, "band_gap_with_spin_orbit_eV": 0.0, "dimensions_of_bonding": 3, "is_polar": false, "nearest_neighbours_Å": {"Pa–O": 2.05, "Ac–O": 2.47, "Cs–O": 3.2}, "neighbours": {"Cs": "12 O at 3.20 Å [CsO₁₂ cuboctahedron]", "Ac": "6 O at 2.47 Å [AcO₆ octahedron]", "Pa": "6 O (2 at 2.05 and 4 at 2.26 Å) [PaO₆ octahedron, uneven bonds]", "O1": "2 Pa at 2.26 Å (180° apart) and 4 Cs at 3.20 Å", "O2": "1 Pa at 2.05 Å, 1 Ac at 2.47 Å and 4 Cs at 3.20 Å"}, "shortest_distances_of_other_pairs_Å": {"Cs–Ac": 3.91, "Cs–Pa": 3.91}, "lowest_mixture_of_other_formulas": [{"formula": "CsPaO3", "space_group": "Fd-3m", "share_of_atoms": 0.667, "formation_energy_eV_per_atom": -3.303, "structure_is_from": "our own calculations"}, {"formula": "Ac3PaO7", "space_group": "Cmcm", "share_of_atoms": 0.183, "formation_energy_eV_per_atom": -3.817, "structure_is_from": "Alexandria"}, {"formula": "Cs4(O2)3", "space_group": "I-43d", "share_of_atoms": 0.083, "formation_energy_eV_per_atom": -1.026, "structure_is_from": "the Materials Project"}, {"formula": "Cs2O2", "space_group": "Immm", "share_of_atoms": 0.067, "formation_energy_eV_per_atom": -1.144, "structure_is_from": "the Materials Project"}], "energy_above_that_mixture_meV_per_atom": 66}, "notes_on_the_results": {"notes": ["Through its 6 O, Ac shares corners with 6 Pa. Through its 6 O, Pa shares corners with 2 Ac and 4 Pa (Pa–O–Pa 180°). That count leaves out Cs.", "The magnetic order is undecided, since the lowest states are too close to rank with confidence.", "Its Fermi level lies about 0.4 eV below a gap of about 3.3 eV, with 2 holes between them for every 20 atoms.", "Its states at the Fermi level have no value with spin–orbit coupling, since the ground state and the further runs with it and without it don't all have the same net moment, which may or may not be the coupling's doing."]}, "run_times": {"relaxation_and_ground_state": ["The learned potential PET-MAD, first guess at the structure, which DFT may not use (20 atoms): 16 s on 4 vCPUs (Intel Xeon).", "r²SCAN single point, 9 runs (20 atoms): from 31 s (4×4×4 k-mesh, light settings) to 2.6 min (4×4×4 k-mesh, spin-polarised, light settings) on 4 vCPUs (Intel Xeon), summing to 14 min.", "r²SCAN single point, 3 runs (spin-polarised): from 20 s (20 atoms, 4×4×4 k-mesh, light settings) to 47 s (40 atoms, 32 k-points, light settings) on 16 vCPUs, summing to 98 s.", "r²SCAN relaxation (20 atoms, 5×5×5 k-mesh, 5 steps): 37 s on 16 vCPUs (Intel Xeon).", "r²SCAN single point with band energies, 2 runs (20 atoms, 7×7×7 k-mesh, spin-polarised): 20 s (bands at 11 k-points) and 67 s (bands at 47 k-points) on 16 vCPUs.", "r²SCAN single point with density of states (20 atoms, 4×4×4 k-mesh, 8×8×8 k-mesh for the density of states, spin-polarised): 37 s on 16 vCPUs (Intel Xeon).", "r²SCAN+SOC single point with density of states, 3 runs (20 atoms, 4×4×4 k-mesh, 8×8×8 k-mesh for the density of states): 8.9 to 17 min each on 16 vCPUs (Intel Xeon), summing to 36 min.", "Together these used 12 vCPU-hours."]}}